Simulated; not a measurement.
{"series": "Guests making the same hops into vacancies of amorphous Ta₄N, in which only the guest changes", "guest": "Zr", "host": "amorphous Ta₄N", "what": "One Zr atom on a site of Ta, hopping into a vacancy of that site's element beside it. A real glass needn't diffuse by vacancies, which can close up, above all when it's warm.", "method": "Plane-wave PAW DFT in our DFT code, in neutral cells at the host's own lattice, with a Gaussian smearing of 0.1 eV and no vibrational terms. r²SCAN relaxed the atoms to about 0.025 eV/Å, and ran climbing-image elastic bands to 0.06, at the one k-point (¼, ¼, ¼) and without the program's default test that a top has only one unstable direction. Its energies are single points with a search for lower electronic states, on a shifted 2×2×2 mesh, with a smooth cutoff centred on 510 eV, and are extrapolated to no smearing. PBEsol and RPBE have the same structures, scaled to the host's volume in that functional, with no relaxation or search of their own, so a very low barrier can come out negative. They start from r²SCAN's state, or for a foreign guest from V to Ni afresh, with a moment on it.", "search": "The learned potential PET-MAD-S 1.6 tried 24 random vacancies, each with up to three of its nearest like atoms. 21 stayed open at both ends of a hop with a barrier, and each took its easiest such hop. r²SCAN ran 12 of them for the host's own atom, and these are among those that it confirmed. So they aren't a fair sample of all its sites, and probably favour that atom over a guest. A guest starts from that atom's band. The potential also relaxed three bowed paths for it, and r²SCAN ran the lowest that went another way, if that was about as low. Other neighbours' hops, and the vacancy's way back round the guest, weren't tried.", "definitions": "The substitution energy is that of exchanging a host atom for the guest, with both elements as reservoirs. It and the binding count from any lower state to which the host relaxed once its atom was put back (host_settled_by_eV). A vacancy's formation energy is against its own element too. The binding is positive where the guest makes the vacancy cheaper to form. The barrier is the path's top over its start. The activation over the host's own atom is the guest's barrier, less that atom's on the same hop and less the binding. An element's reference is its crystal, relaxed in each functional: hexagonal close-packed Zr; body-centred cubic Ta. A rate is (kT/h) exp(−barrier/kT), with that prefactor assumed, for a guest that is already at the start. It ignores the hop back, and so is no rate of diffusion. Neighbours lie within 0.45 Å of the sum of the two covalent radii. Charges and volumes are Bader's, and are null where the program warned of unstable basins at or beside the guest, and for Be, whose charges proved erratic. Moments are Hirshfeld's, and in a host that is otherwise no magnet a small one on the cell alone may be an artefact. atoms_near lists those within 3.6 Å of the guest, by their x, y and z from it in Å. band is at the one k-point, and gives each image's distance of the guest from its start in Å, and its energy in eV. Of the other bands, an unfinished one was usually stopped as too high, so its top is no saddle, and one to no well ends under 0.05 eV below its top. band's_warnings are the program's own codes. estimated_change_at_a_relaxed_volume_eV comes from the pressures and the bulk modulus, and isn't included in any value.", "lab_check": "This sort of host hasn't been checked. In metallic glasses, changes between guests in the main method's mean activation over the host's own atom missed those in measured activation energies of diffusion by 105% of their size.", "known_errors": "Sites differ, and one guest's barriers in one host scatter by a median 60% of their mean. A missed path leaves a barrier too high. Twice as many bowed paths from another seed moved 48 barriers by a mean of 0.000 eV (0.0% of their mean size). Going from the one k-point to the mesh moved 1309 barriers of voids and vacancies by a mean of 0.05 eV (5% of their mean size), and a 3×3×3 mesh then moved 16 voids' barriers by a mean of 0.02 eV (1% of their mean size). VASP's r²SCAN, on the same structures, differed from 23 barriers by a mean of 0.005 eV (0.5% of their mean size). The test of a top's order left 13 voids' barriers unchanged, 12 of them in metallic glasses. Three more, in trial cells of nitrides, gave no comparison, as the repeat found a lower start. No larger cell was tried.", "the_host": {"cells": "3 periodic cells with no surface, chosen from four or five for a low energy and no strong Bragg peak, though so small a cell can be partly ordered or demixed. Learned potentials quenched them from the melt (NEP89, under 1 GPa, at about 200 K/ps; PET-MAD-S 1.6 at about 300 K/ps), with springs to keep hot anions from pairing. The learned PET-MAD-S 1.6 annealed each briefly and kept whichever of 650 or more local disturbances, swaps of unlike atoms among them, lowered it, and r²SCAN relaxed it to about zero stress. Such a glass can still settle further, and a deposited film can be more porous, less pure or crystalline.", "atoms_in_a_cell": {"N": 20, "Ta": 80}, "in_r²SCAN_without_spin": {"density_g_cm3": 15.5, "one_cell's_rough_bulk_modulus_GPa": 220, "states_at_the_Fermi_level_per_eV_and_atom": 0.56, "mean_Bader_charges_e": {"N": -1.79, "Ta": 0.45}}}, "over_the_hops": {"on_Ta_sites": {"substitution_energy_eV": {"count": 4, "mean": {"r²SCAN": 0.07, "PBEsol": 0.0, "RPBE": 0.03}, "r²SCAN's_range": [-0.21, 0.73], "r²SCAN's_standard_error": 0.22, "methods'_agreement_beyond_0.05_eV": {"on_each_member's_sign": {"agree": 4, "disagree": 0}, "on_each_pair's_order": {"agree": 5, "disagree": 0, "too_close_to_tell": 1}}}, "binding_to_the_vacancy_eV": {"count": 2, "mean": {"r²SCAN": 0.51, "PBEsol": 0.45, "RPBE": 0.46}, "r²SCAN's_range": [0.28, 0.74], "r²SCAN's_standard_error": 0.23, "methods'_agreement_beyond_0.05_eV": {"on_each_member's_sign": {"agree": 2, "disagree": 0}, "on_each_pair's_order": {"agree": 1, "disagree": 0}}}, "barrier_eV": {"count": 1, "mean": {"r²SCAN": 0.74, "PBEsol": 0.73, "RPBE": 0.77}, "methods'_agreement_beyond_0.05_eV": {"on_each_member's_sign": {"agree": 1, "disagree": 0}}}, "activation_over_the_host's_own_atom_eV": {"count": 1, "mean": {"r²SCAN": -1.09, "PBEsol": -0.97, "RPBE": -0.98}, "methods'_agreement_beyond_0.05_eV": {"on_each_member's_sign": {"agree": 1, "disagree": 0}}}}}, "hops": [{"hop": 1, "cell": 1, "between_sites_of": "Ta", "barrier_eV": {"r²SCAN": 0.74, "PBEsol": 0.73, "RPBE": 0.77}, "end_over_start_eV": {"r²SCAN": -0.76, "PBEsol": -0.8, "RPBE": -0.64}, "substitution_energy_eV": {"r²SCAN": -0.21, "PBEsol": -0.27, "RPBE": -0.24}, "binding_to_the_vacancy_eV": {"r²SCAN": 0.28, "PBEsol": 0.23, "RPBE": 0.24}, "activation_over_the_host's_own_atom_eV": {"r²SCAN": -1.09, "PBEsol": -0.97, "RPBE": -0.98}, "barrier_of_the_host's_own_atom_eV": {"r²SCAN": 1.56, "PBEsol": 1.47, "RPBE": 1.51}, "vacancy's_formation_energy_with_no_guest_eV": {"r²SCAN": 3.41, "PBEsol": 3.53, "RPBE": 2.99}, "log10_of_the_hop's_rate_per_s": {"100 °C": {"r²SCAN": 2.9, "PBEsol": 3.1, "RPBE": 2.5, "spread": 0.6}, "400 °C": {"r²SCAN": 7.6, "PBEsol": 7.7, "RPBE": 7.4, "spread": 0.3}}, "in_r²SCAN": {"with_no_vacancy": {"distance_from_the_site_Å": 0.1, "neighbours": {"N": {"count": 2, "shortest_Å": 2.25, "mean_Å": 2.31}, "Ta": {"count": 13, "shortest_Å": 2.88, "mean_Å": 3.14}}, "charge_e": 1.28, "volume_Å³": 14.3, "moment_μB": 0.0}, "at_the_start": {"neighbours": {"N": {"count": 2, "shortest_Å": 2.15, "mean_Å": 2.22}, "Ta": {"count": 12, "shortest_Å": 2.89, "mean_Å": 3.18}}, "charge_e": 1.5, "volume_Å³": 14.5, "moment_μB": 0.0, "atoms_near": "N -1.86 0.96 -0.50; N -0.28 -0.87 -2.10; Ta 1.39 2.41 0.80; Ta 2.00 -2.13 0.53; Ta -2.34 -0.68 -1.81; Ta 2.90 0.65 -0.73; Ta -0.35 1.35 2.81; Ta -2.88 0.22 1.23; Ta -1.41 2.76 0.55; Ta 0.00 -1.77 2.71; Ta 1.75 -1.22 -2.50; Ta -0.35 -2.91 -1.55; N 1.96 0.93 -2.63; Ta -1.54 -2.97 0.91; Ta 2.63 0.11 2.29"}, "at_the_top": {"neighbours": {"N": {"count": 3, "shortest_Å": 2.11, "mean_Å": 2.22}, "Ta": {"count": 12, "shortest_Å": 2.83, "mean_Å": 3.38}}, "charge_e": 1.72, "volume_Å³": 14.4, "moment_μB": 0.0, "atoms_near": "N -2.05 0.41 0.27; N -0.49 -1.50 -1.43; N 1.66 0.32 -1.72; Ta 1.25 1.92 1.67; Ta 2.85 0.09 0.10; Ta -2.57 -1.27 -1.03; Ta 1.64 -1.88 -1.74; Ta -1.60 2.24 1.37; Ta 1.75 -2.59 1.29; Ta -0.53 -3.47 -0.77"}, "moving_most_across_the_top": "the guest", "at_the_end": {"neighbours": {"N": {"count": 3, "shortest_Å": 2.23, "mean_Å": 2.24}, "Ta": {"count": 13, "shortest_Å": 3.03, "mean_Å": 3.26}}, "charge_e": 1.68, "volume_Å³": 13.9, "moment_μB": 0.0}, "jump_Å": 2.34, "neighbours_left_behind": 7, "other_atoms_that_moved_over_1_Å": [], "band": [[0.0, 0.0], [0.4, 0.46], [1.0, 0.78], [1.4, 0.64], [1.8, 0.01], [2.1, -0.53], [2.3, -0.75]], "moved_with_spin": false, "rise_in_the_cell's_pressure_from_start_to_top_GPa": -0.07, "estimated_change_at_a_relaxed_volume_eV": {"barrier": 0.0}}}, {"hop": 2, "cell": 1, "between_sites_of": "Ta", "no_barrier": "From both sites the guest relaxed to within 1 Å of one place, so it makes no hop between them.", "substitution_energy_eV": {"r²SCAN": -0.12, "PBEsol": -0.17, "RPBE": -0.12}, "binding_to_the_vacancy_eV": {"r²SCAN": 0.74, "PBEsol": 0.68, "RPBE": 0.68}, "barrier_of_the_host's_own_atom_eV": {"r²SCAN": 0.37, "PBEsol": 0.37, "RPBE": 0.33}, "vacancy's_formation_energy_with_no_guest_eV": {"r²SCAN": 1.6, "PBEsol": 1.64, "RPBE": 1.47}, "in_r²SCAN": {"with_no_vacancy": {"distance_from_the_site_Å": 0.1, "neighbours": {"N": {"count": 2, "shortest_Å": 2.23, "mean_Å": 2.27}, "Ta": {"count": 12, "shortest_Å": 2.73, "mean_Å": 3.11}}, "charge_e": 1.17, "volume_Å³": 14.3, "moment_μB": 0.0}, "at_the_start": {"neighbours": {"N": {"count": 2, "shortest_Å": 2.27, "mean_Å": 2.32}, "Ta": {"count": 14, "shortest_Å": 2.95, "mean_Å": 3.3}}, "charge_e": 1.44, "volume_Å³": 15.3, "moment_μB": 0.0, "atoms_near": "N -2.18 0.21 -0.61; N 0.20 2.10 -1.08; Ta 2.50 -1.51 -0.38; Ta -2.45 -1.78 -0.11; Ta 0.55 2.83 1.07; Ta 2.60 0.77 1.46; Ta 2.18 1.58 -1.52; Ta -1.90 2.25 -0.96; Ta -0.32 -2.54 -1.80; Ta -1.75 -0.51 -2.66; Ta -0.56 -3.00 1.47; Ta 0.47 1.05 3.32; Ta 1.22 -0.81 -3.20; Ta 1.55 -1.58 2.78"}}}, {"hop": 3, "cell": 2, "between_sites_of": "Ta", "no_barrier": "The guest hardly rests at its start, as its path rises by under 0.05 eV, on the band or in the single points.", "no_binding": "The pair falls from its start with hardly any barrier, so that is no resting place.", "substitution_energy_eV": {"r²SCAN": -0.13, "PBEsol": -0.17, "RPBE": -0.14}, "barrier_of_the_host's_own_atom_eV": {"r²SCAN": 0.56, "PBEsol": 0.56, "RPBE": 0.53}, "vacancy's_formation_energy_with_no_guest_eV": {"PBEsol": 4.45, "RPBE": 4.03}, "in_r²SCAN": {"with_no_vacancy": {"distance_from_the_site_Å": 0.5, "neighbours": {"N": {"count": 2, "shortest_Å": 2.14, "mean_Å": 2.24}, "Ta": {"count": 12, "shortest_Å": 2.75, "mean_Å": 3.18}}, "charge_e": 1.28, "volume_Å³": 14.4, "moment_μB": 0.0}, "at_the_start": {"neighbours": {"N": {"count": 1, "shortest_Å": 2.24, "mean_Å": 2.24}, "Ta": {"count": 11, "shortest_Å": 2.83, "mean_Å": 3.19}}, "charge_e": 1.11, "volume_Å³": 16.8, "moment_μB": 0.0, "atoms_near": "N 1.86 0.40 1.18; Ta -0.09 -2.77 0.58; Ta -1.90 0.81 -1.95; Ta 0.64 2.16 -1.83; Ta 0.84 -0.42 2.83; Ta 2.85 0.58 -0.67; Ta -2.07 -0.97 1.97; Ta -1.19 1.64 2.50; N -0.25 2.99 1.27; N 1.06 -2.93 -1.57; Ta -2.58 -2.31 -0.67; Ta -3.55 0.47 0.00; Ta 2.73 -2.25 -0.56"}}}, {"hop": 4, "cell": 3, "between_sites_of": "Ta", "no_barrier": "The guest hardly rests at its start, as its path rises by under 0.05 eV, on the band or in the single points.", "no_binding": "The pair falls from its start with hardly any barrier, so that is no resting place.", "substitution_energy_eV": {"r²SCAN": 0.73, "PBEsol": 0.59, "RPBE": 0.61}, "barrier_of_the_host's_own_atom_eV": {"r²SCAN": 0.63, "PBEsol": 0.56, "RPBE": 0.64}, "vacancy's_formation_energy_with_no_guest_eV": {"r²SCAN": 2.87, "PBEsol": 2.98, "RPBE": 2.57}, "in_r²SCAN": {"with_no_vacancy": {"distance_from_the_site_Å": 0.0, "neighbours": {"N": {"count": 2, "shortest_Å": 2.12, "mean_Å": 2.13}, "Ta": {"count": 10, "shortest_Å": 2.68, "mean_Å": 2.94}}, "charge_e": 0.88, "volume_Å³": 14.2, "moment_μB": 0.0}, "at_the_start": {"neighbours": {"N": {"count": 2, "shortest_Å": 2.11, "mean_Å": 2.13}, "Ta": {"count": 9, "shortest_Å": 2.64, "mean_Å": 2.99}}, "charge_e": 1.06, "volume_Å³": 15.8, "moment_μB": 0.0, "atoms_near": "N 1.55 1.01 -1.02; N -1.38 -1.34 0.96; Ta 1.15 -0.89 -2.20; Ta 1.00 2.36 0.71; Ta -1.18 0.31 2.51; Ta -1.50 -2.21 -1.11; Ta -1.71 0.58 -2.38; Ta -2.99 -0.04 0.15; Ta 0.36 -2.90 1.46; Ta -1.76 2.75 -0.31; Ta 0.65 2.34 -2.45"}}}], "run_times": ["r²SCAN relaxations and elastic bands in our DFT code, for a hop into a vacancy, 7 runs (99 atoms): 20 to 48 s each on one H100.", "searches for lower electronic states, and single points in r²SCAN, PBEsol and RPBE, in our DFT code, 6 runs (99 to 100 atoms): 51 to 147 s each on one H200.", "a search for paths on the learned potential PET-MAD-S 1.6, 4 runs (99 atoms): 56 to 502 s each on 4 vCPUs (AMD EPYC).", "searches for lower electronic states, and single points in r²SCAN, PBEsol and RPBE, in our DFT code, 9 runs (99 to 100 atoms): 52 to 160 s each on one H100.", "r²SCAN relaxations in our DFT code, of a guest on the host's site, 4 runs (100 atoms): 290 to 453 s each on 8 vCPUs (AMD EPYC 9755).", "r²SCAN relaxations and elastic bands in our DFT code, for a hop into a vacancy (99 atoms): 36 s on one H200.", "r²SCAN relaxation of an element's crystal in our DFT code, 2 runs (1 to 2 atoms): 11 to 12 s each on 8 vCPUs (AMD EPYC).", "PBEsol relaxation of an element's crystal in our DFT code, 2 runs (1 to 2 atoms): 8 s each on 8 vCPUs (AMD EPYC).", "RPBE relaxation of an element's crystal in our DFT code, 2 runs (1 to 2 atoms): 9 s each on 8 vCPUs (AMD EPYC)."]}